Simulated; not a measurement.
{"formula": "CoCr2Se4", "space_group": "C2/m", "property": "altermagnetism and spin splitting", "method": {"name": "r²SCAN", "program": "dft", "known_error": "Its classing of a given order agreed with a second analysis for all 137 antiferromagnets in our tests, so it is as sure as the calculated order and structure."}, "notes": ["These values belong to the calculated collinear order, which may well not be the real one, and another order would have others.", "In the calculated order, spins are opposed in all of the Co–Cr pairs at 2.97 Å and in all of the Cr–Cr pairs at 3.44 Å. The real crystal's pattern can be another.", "The remaining notes are on the crystal's structure and ground state.", "A real form can lie above another if it is made at high pressure or temperature. DFT can also misrank two forms, as r²SCAN puts rutile above anatase, and hcp Co above bcc.", "r²SCAN's large moments can open a gap in a chalcogenide or pnictide of Fe, Co or Ni that is really a metal, as FeSe is, though a real gap may also be over twice as wide.", "r²SCAN can choose the wrong magnetic order, or give one to a crystal that really has none."], "caution": "The crystal's structure or ground state is in some doubt; see the notes after the results.", "values": {"is_altermagnet": false, "largest_spin_moment_within_a_sphere_μB": 2.81}, "structure": {"cell": {"a": 13.138, "b": 3.648, "c": 6.288, "beta": 118.11}, "sites": [["Co", "2a", 0, 0, 0], ["Cr", "4i", 0.2562, 0, 0.2748], ["Se", "4i", 0.1212, 0, 0.4527], ["Se", "4i", 0.3663, 0, 0.0283]], "relaxed_in": "r²SCAN", "starting_structure": "a calculated one from the Materials Project"}, "ground_state": {"method": "r²SCAN", "program": "dft", "energy_above_hull_meV_per_atom": 35, "magnetic_order": "antiferromagnetic"}, "notes_on_the_results": {"notes": ["It isn't an altermagnet, since a translation takes one spin's atoms to the other's, which makes the two spins' bands the same at every k-point. None of the orders that were searched is one.", "The remaining notes are on the crystal's structure and ground state.", "The crystal lies 35 meV per atom above another structure of this formula, one from our own calculations in space group Fd-3m."]}}